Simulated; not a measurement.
{"formula": "TlScS2", "space_group": "P6_3/mmc", "property": "elastic stiffness", "method": {"name": "r²SCAN, from the stresses under strains of about 1% with the atoms relaxed, at 0 K", "program": "dft", "known_error": "In our tests of r²SCAN on semiconductors and insulators without moments, the bulk modulus was typically 6% from the measured one (167 crystals), and the shear modulus 4%, mostly too high (57)."}, "notes": ["The constants are the independent ones, in Voigt's notation, with x along a and y in the plane of a and b.", "The first three moduli are a polycrystal's, as Hill's means of Reuss's and Voigt's bounds, and they give the sound speeds and the Debye temperature. The hydrostatic bulk modulus is a single crystal's, in the limit of zero pressure. The minimum conductivity is Cahill's estimate of what vibrations alone would carry in the same solid fully disordered, at high temperature, and isn't the crystal's.", "An elastically stable crystal can still have unstable vibrations.", "The values leave out spin–orbit coupling.", "The remaining notes are on the crystal's structure and ground state.", "With spin–orbit coupling a gap in r²SCAN is usually too narrow, so it needn't be nearer the real one than the gap without."], "caution": "The crystal's structure or ground state is in some doubt; see the notes after the results.", "structure": {"cell": {"a": 3.785, "c": 14.961}, "sites": [["Tl", "2c", "1/3", "2/3", 0.25], ["Sc", "2a", 0, 0, 0], ["S", "4f", "1/3", "2/3", 0.5945]], "relaxed_in": "r²SCAN", "starting_structure": "a calculated one from the Materials Project"}, "values": {"bulk_modulus_GPa": 55.7, "shear_modulus_GPa": 31.2, "young_modulus_GPa": 78.9, "poisson_ratio": 0.26, "elastically_stable": true, "elastic_constants_GPa": {"C11": 99.5, "C12": 32.7, "C13": 31.9, "C33": 109, "C44": 26.8}, "density_g_per_cm3": 5.61, "hydrostatic_bulk_modulus_GPa": 55.7, "bulk_modulus_bounds_GPa": [55.7, 55.7], "shear_modulus_bounds_GPa": [30.9, 31.5], "universal_anisotropy_index": 0.09, "bulk_over_shear_modulus": 1.78, "young_moduli_along_x_y_z_GPa": [84.1, 84.1, 93.8], "linear_compressibilities_along_x_y_z_per_TPa": [6.23, 6.23, 5.52], "longitudinal_sound_speed_km_per_s": 4.17, "transverse_sound_speed_km_per_s": 2.36, "mean_sound_speed_km_per_s": 2.62, "debye_temperature_K": 274, "minimum_lattice_thermal_conductivity_W_per_m_K": 0.61}, "ground_state": {"method": "r²SCAN", "program": "dft", "energy_above_hull_meV_per_atom": 0, "magnetic_order": "none"}, "notes_on_the_results": {"notes": ["The remaining notes are on the crystal's structure and ground state.", "Without spin–orbit coupling, a narrow gap in r²SCAN of a compound of Sb, Te, Hg or Tl can be too wide as well as too narrow."]}, "run_times": {"this_property": ["r²SCAN relaxation in a fixed cell for the elastic constants, 5 runs (8 atoms, 128 k-points): from 6 s (1 step) to 31 s (3 steps) on 4 vCPUs, summing to 71 s."]}}